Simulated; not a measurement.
{"formula": "Hf3GeN2", "space_group": "P6_3/mmc", "property": "Raman spectrum", "method": {"name": "harmonic modes at Γ, from force constants by perturbation theory in r²SCAN", "program": "The DFT code, with our own scripts for the modes and their symmetries", "known_error": "In our tests on 8 metals, half of 23 measured Raman lines were met within 2.1%, but three were 13 to 15% off."}, "notes": ["Only a few kinds of bond are examined in naming a mode's motion, so it may also stretch others.", "The lines' areas aren't calculated.", "The k-points can move a metal's low modes far: in our tests a denser mesh raised one by half in one metal, and made a large imaginary one real in another.", "The values leave out spin–orbit coupling."], "caution": "Some of these results are doubtful; see the notes after them.", "structure": {"cell": {"a": 3.182, "c": 19.034}, "sites": [["Hf", "2a", 0, 0, 0], ["Hf", "4f", "1/3", "2/3", 0.138], ["Ge", "2b", 0, 0, 0.25], ["N", "4f", "1/3", "2/3", 0.5673]], "relaxed_in": "r²SCAN", "starting_structure": "a calculated one from the Open Quantum Materials Database"}, "values": {"lines_allowed_by_symmetry": 7, "strongest_line_cm-1": null, "strongest_line_percent_of_area": null, "strongest_line_efficiency_1e-9_per_cm_per_sr": null, "total_efficiency_1e-9_per_cm_per_sr": null, "lines": [{"frequency_cm-1": 65, "symmetry": "E2g", "kinetic_energy_and_motion": "Hf 60%, Ge 39%"}, {"frequency_cm-1": 90, "symmetry": "E1g", "kinetic_energy_and_motion": "Hf 99%"}, {"frequency_cm-1": 99, "symmetry": "E2g", "kinetic_energy_and_motion": "Ge 61%, Hf 39%"}, {"frequency_cm-1": 152, "symmetry": "A1g", "kinetic_energy_and_motion": "Hf 99%"}, {"frequency_cm-1": 509, "symmetry": "A1g", "kinetic_energy_and_motion": "N 99%; stretches Hf–N"}, {"frequency_cm-1": 526, "symmetry": "E1g", "kinetic_energy_and_motion": "N 99%; stretches Hf–N"}, {"frequency_cm-1": 528, "symmetry": "E2g", "kinetic_energy_and_motion": "N 99%; stretches Hf–N"}], "optical_modes_by_where_symmetry_allows_them": {"Raman": "2A1g + 2E1g + 3E2g", "infrared": "3A2u + 3E1u", "neither Raman nor infrared": "3B1g + 3B2u + 3E2u"}}, "ground_state": {"method": "r²SCAN", "program": "dft", "energy_above_hull_meV_per_atom": 97, "magnetic_order": "none"}, "notes_on_the_results": {"notes": ["In r²SCAN the crystal has no gap, so any laser would be in resonance.", "A separate calculation of its harmonic spectrum, by frozen waves, found no imaginary mode at its own wavevectors."]}, "run_times": {"this_property": ["r²SCAN DFPT Γ-point phonons with their ground state (12 atoms, 768 k-points): 26 min on 16 vCPUs (Intel Xeon)."]}}